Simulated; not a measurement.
{"conductor": "Mo (bcc)", "boundary": "Σ55 (756)[11-2] symmetric tilt boundary", "disorientation_deg": 57.6, "series": ["The resistance of grain boundaries in Mo (bcc): symmetric tilt about [11-2]", "The resistance of the Σ55 (756)[11-2] symmetric tilt boundary in cubic conductors"], "method": "Landauer transmission at zero bias between two semi-infinite perfect crystals, from plane-wave PAW DFT in our DFT code, in r²SCAN, PBEsol and LAK (the meta-GGA of Lebeda, Aschebrock and Kümmel), all on one structure. The junction's potential comes from a slab of 162 atoms, with about 15 Å or more of each crystal, k-points that span 38 Å or more, a Gaussian smearing of 0.1 eV and no search for lower electronic states. The program then solved that slab again with Fermi–Dirac occupations at 300 K, on k-points that it chose for an error of 1% in the resistance (240 inequivalent ones in r²SCAN, where the table of runs counts the first run's). Each crystal's potential comes from a bulk run of its own. The plane waves fade out smoothly around 450 eV in r²SCAN, 300 eV in PBEsol and 570 eV in LAK. The conductance per area, G, is averaged over the electrons' energies at 300 K, with the atoms at rest, and is summed over 534 inequivalent k-points in r²SCAN, which the program refined. With G₁ and G₂ the perfect crystals' ballistic conductances, the specific resistance is 1/G − (1/G₁ + 1/G₂)/2, a formula that takes the arriving electrons' directions to be randomised. 1 fΩ m² is 10⁻¹⁵ Ω m².", "structure_found_by": "The clean boundary is flat, ordered and at 0 K. 641 trials on interatomic potentials, ranked by the learned potential PET-MAD, proposed its forms. r²SCAN relaxed the best in a periodic bicrystal, whose boundaries are about 13 Å apart, and this is the lowest that ended soundly, or the simplest that ties with it. It was then set between two perfect crystals at r²SCAN's lattice, which were held at the offset of that bicrystal's grains, and r²SCAN relaxed the 19 Å between them again, in a slab with about 7 Å or more of each.", "tests": "On 15 ordered grain boundaries in 11 conductors, 25 Å of each crystal in the slab changed the resistance by at most 0.5%. Relaxing a region about 10 Å thicker around each of those boundaries changed its resistance by at most 2%. As a second code, SIESTA with TBtrans repeated 200 of our smaller ordered boundaries in PBEsol, on the same structures and by the same formula. Of those, 95 had a guest, and 183 were drawn at random. It gave no result on 2 more. Our DFT code's whole resistance differed from SIESTA's by a median 1.3%, and by at most 20%.", "lab_check": "This method missed its lab check. As a share of what measured polycrystals show for each boundary crossed, which is itself uncertain by up to twofold, the median resistance of clean coincidence boundaries was about 90% in Al, 20% in Cu and 20% in Ni. Against less certain measurements it was about 50% in Au and 80% in Mo. Aluminium's coherent twin resisted 9 times as much as in its one measurement, in each of two programs. Earlier studies by this method missed too, as real boundaries in bulk metals resisted more than the calculated ones.", "doubts": ["Some of these results are doubtful; see the notes after them."], "results": {"r²SCAN": {"specific_resistance_fOhm_m2": 0.787, "conductance_per_fOhm_m2": 0.619, "perfect_crystal's_ballistic_conductance_per_fOhm_m2": 1.21, "percent_of_channels_reflected": 48.7, "program's_estimate_of_the_k_sum's_error_in_the_conductance_percent": 0.7}, "PBEsol": {"specific_resistance_fOhm_m2": 0.758, "conductance_per_fOhm_m2": 0.642, "perfect_crystal's_ballistic_conductance_per_fOhm_m2": 1.25, "percent_of_channels_reflected": 48.6, "program's_estimate_of_the_k_sum's_error_in_the_conductance_percent": 0.7}, "LAK": {"specific_resistance_fOhm_m2": 0.824, "conductance_per_fOhm_m2": 0.5932, "perfect_crystal's_ballistic_conductance_per_fOhm_m2": 1.16, "percent_of_channels_reflected": 48.9, "program's_estimate_of_the_k_sum's_error_in_the_conductance_percent": 0.7}}, "range_across_methods_as_percent_of_their_mean": 8.3, "resistivity_that_one_such_boundary_across_a_line_every_10_nm_would_add_uOhm_cm": {"r²SCAN": 7.87, "PBEsol": 7.58, "LAK": 8.24}, "copper_calculated_likewise": {"boundary": "Σ5 (210)[001] symmetric tilt boundary", "specific_resistance_fOhm_m2": {"r²SCAN": 0.142, "PBEsol": 0.14, "LAK": 0.146}, "this_boundary's_over_that": {"r²SCAN": 5.5, "PBEsol": 5.4, "LAK": 5.6}}, "the_boundary": {"about": "In r²SCAN, for the clean boundary in the periodic bicrystal. A bond joins atoms within 3.8 Å. An atom is disturbed if its neighbours lie, as a root mean square, over a tenth of the shortest bond from their places in either grain.", "lattice_constants_A": [3.151, 3.151, 3.151], "energy_J_m2": 2.116, "excess_volume_A3_per_A2": 0.23, "repeat's_area_A2": 52.1, "the_boundary's_plane_is": "no mirror or glide plane", "disturbed_atoms_per_nm2": 30.7, "net_bonds_missing_per_nm2": 11.5, "shortest_distances_A": {"bicrystal": {"Mo–Mo": 2.39}, "bulk": {"Mo–Mo": 2.73}}}, "its_electrons": {"method": "r²SCAN", "percent_reflected_at_0.15_eV_below_the_Fermi_level_at_it_and_0.15_eV_above": [48, 49, 50], "least_and_most_Bader_charge_e": {"between_the_crystals": {"Mo": [-0.21, 0.09]}, "in_the_lower_crystal": {"Mo": 0.01}}}, "structure": {"repeat_in_the_plane_A": [[7.7178, 0.0, 0.0], [-1.2863, 6.7454, 0.0]], "lower_crystal": {"fills_the_heights_below_A": 3.484, "vectors_A": [[1.2863, -6.7454, 0.0], [7.7178, 0.0, 0.0], [3.8589, -2.2076, 0.3004]], "atoms_A": [["Mo", 1.798, 5.803, 6.338]]}, "atoms_between_A": [["Mo", 1.799, 5.442, 3.636], ["Mo", 5.651, 3.232, 3.939], ["Mo", 1.798, 1.02, 4.242], ["Mo", 4.369, 5.561, 4.541], ["Mo", 0.51, 3.352, 4.834], ["Mo", 4.367, 1.144, 5.134], ["Mo", -0.774, 5.676, 5.433], ["Mo", 3.079, 3.471, 5.729], ["Mo", 6.943, 1.272, 6.034], ["Mo", 1.794, 5.805, 6.339], ["Mo", 5.66, 3.591, 6.639], ["Mo", 1.786, 1.392, 6.934], ["Mo", 4.374, 5.933, 7.222], ["Mo", 0.504, 3.724, 7.553], ["Mo", 4.371, 1.519, 7.85], ["Mo", -0.778, 6.048, 8.137], ["Mo", 3.082, 3.84, 8.413], ["Mo", 6.939, 1.652, 8.766], ["Mo", 1.781, 6.194, 9.029], ["Mo", 5.674, 3.948, 9.369], ["Mo", 1.804, 1.744, 9.631], ["Mo", 4.375, 6.302, 9.876], ["Mo", 0.458, 4.096, 10.306], ["Mo", 4.38, 1.92, 10.604], ["Mo", -0.754, 6.435, 10.795], ["Mo", 3.037, 4.247, 10.958], ["Mo", 6.969, 2.035, 11.587], ["Mo", 1.737, 6.49, 11.892], ["Mo", 5.716, 4.297, 12.129], ["Mo", 1.844, 2.042, 12.183], ["Mo", 4.378, 6.593, 12.329], ["Mo", 3.312, 4.067, 13.429], ["Mo", -0.582, 6.298, 13.493], ["Mo", 4.569, 1.805, 13.661], ["Mo", 0.664, 3.982, 13.879], ["Mo", 4.677, 6.053, 14.644], ["Mo", 2.042, 1.549, 14.699], ["Mo", 5.974, 3.727, 14.928], ["Mo", 2.015, 6.006, 15.232], ["Mo", 7.204, 1.482, 15.558], ["Mo", 3.319, 3.635, 15.927], ["Mo", -0.484, 5.84, 16.175], ["Mo", 4.631, 1.317, 16.462], ["Mo", 0.771, 3.529, 16.75], ["Mo", 4.639, 5.71, 17.14], ["Mo", 2.06, 1.185, 17.378], ["Mo", 5.917, 3.394, 17.683], ["Mo", 2.054, 5.606, 17.985], ["Mo", 7.212, 1.075, 18.269], ["Mo", 3.348, 3.261, 18.596], ["Mo", -0.506, 5.475, 18.884], ["Mo", 4.635, 0.941, 19.184], ["Mo", 0.771, 3.146, 19.48], ["Mo", 4.634, 5.361, 19.798], ["Mo", 2.055, 0.817, 20.086], ["Mo", 5.924, 3.023, 20.388], ["Mo", 2.061, 5.234, 20.689], ["Mo", 7.208, 0.695, 20.991], ["Mo", 3.345, 2.905, 21.281], ["Mo", -0.511, 5.111, 21.583], ["Mo", 4.626, 0.58, 21.885], ["Mo", 0.777, 2.788, 22.185]], "upper_crystal": {"fills_the_heights_above_A": 22.339, "vectors_A": [[-1.2863, 6.7454, 0.0], [-7.7178, 0.0, 0.0], [-3.8589, 2.2076, 0.3004]], "atoms_A": [["Mo", 4.634, 0.942, 19.185]]}}, "notes_on_the_results": {"doubts": ["In the transmission's longer slab r²SCAN leaves a force of 0.12 eV/Å on a relaxed atom."]}, "run_times": ["r²SCAN relaxation between two leads, in our DFT code (108 atoms): 14 s on one H200.", "r²SCAN transmission in our DFT code (162 atoms): 2,204 s on one H200.", "PBEsol transmission in our DFT code (162 atoms): 584 s on one H200.", "LAK transmission in our DFT code (162 atoms): 3,586 s on one H200."]}